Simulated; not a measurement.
{"series": "The residual resistivity of amorphous Ni–Al", "what_changes": "the share of Al", "about": "These values are gathered from the members' own records, and the series may have further members that aren't given here. A pair of members is compared in the methods that have both. The methods disagree on it if two put it in opposite orders, each by more than any stated margin, and it's otherwise too close to tell if one is within that margin. Signs are counted likewise. A percentage is null where the mean size is within the margin. Agreement between methods doesn't show that they're right.", "quantities": [{"quantity": "the residual resistivity, in µΩ·cm", "methods_and_checks": ["The Kubo–Greenwood formula on plane-wave DFT in VASP, with our own extrapolation from an added scattering rate η to none, in three glasses of about 140 atoms that a learned potential quenched, with their atoms at rest after relaxations by a learned potential and then PBEsol. The cells' scatter leaves a value unsure by several per cent or more, in all the methods alike, so close members' order is unsure. We haven't tested the size of the glass's cell, or the speed of its quench. This method missed its lab check on glasses. r²SCAN (or PBEsol, for one with moments) was off by a factor of 1.5 on average, where our limit for passing is 1.35, against the measured resistivities of 14 amorphous alloys of transition metals with Si, Al or N. It was too low for 12 of them, and sevenfold too low for the richest in Si. It also put two of Ti with Si in the wrong order, among three pairs that differ only in composition. All were of two elements, only one had N, and none had Cu, Ru, Rh, Ir, B, C, O or two transition metals."], "members": [{"member": "25.0 at.% Al", "note": "Its moments began parallel, and its electrons' spins never flip. Unaligned moments or spin–orbit coupling could raise the value. r²SCAN tends to overestimate metals' moments. A glass began to crystallise in its first quench, and was cooled again faster.", "PBEsol": 81.2, "r²SCAN": 73.3, "LDA": 79.5}, {"member": "37.5 at.% Al", "note": "Its moments began parallel, and its electrons' spins never flip. Unaligned moments or spin–orbit coupling could raise the value. r²SCAN tends to overestimate metals' moments.", "PBEsol": 86.9, "r²SCAN": 90.9, "LDA": 84.5}, {"member": "50.0 at.% Al", "r²SCAN": 95.2, "PBEsol": 89.7, "LDA": 86.8}, {"member": "60.0 at.% Al", "r²SCAN": 115.0, "PBEsol": 109.0, "LDA": 106.0}, {"member": "75.0 at.% Al", "note": "A relaxation stopped early, with forces of up to 0.10 eV/Å and pressures of up to 0.2 GPa.", "r²SCAN": 81.9, "PBEsol": 74.9, "LDA": 73.0}], "agreement": {"margin": 10.0, "all methods": {"on_each_member's_sign": {"agree": 5, "disagree": 0}, "on_each_pair's_order": {"agree": 5, "disagree": 0, "too_close_to_tell": 5}}, "r²SCAN against PBEsol": {"on_each_member's_sign": {"agree": 5, "disagree": 0}, "on_each_pair's_order": {"agree": 5, "disagree": 0, "too_close_to_tell": 5}, "mean_difference": 2.92, "mean_absolute_difference_as_percent_of_the_mean_size": 6.9, "mean_absolute_difference_in_changes_between_members_as_percent_of_their_mean_size": 41.5}, "LDA against PBEsol": {"on_each_member's_sign": {"agree": 5, "disagree": 0}, "on_each_pair's_order": {"agree": 6, "disagree": 0, "too_close_to_tell": 4}, "mean_difference": -2.38, "mean_absolute_difference_as_percent_of_the_mean_size": 2.7, "mean_absolute_difference_in_changes_between_members_as_percent_of_their_mean_size": 4.7}}}]}